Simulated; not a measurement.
{"material": "P-62m TaN(11-20) on Fm-3m ErAs(100)", "family": "joints between two conductors", "design": {"substrate": "ErAs", "film": "TaN", "fit": 1}, "method": "One abrupt interface between two stoichiometric slabs in vacuum, at 0 K, with the film strained to the substrate. Indices are on the axes of each space group's standard setting. Each crystal was relaxed beforehand in r²SCAN+rVV10 in VASP. The learned potential PET-MAD ranked its faces and endings, and with D3 chose the arrangement, and but for magnetic metals and some other magnets set the film's thinning and inner displacements and each slab's far face, which DFT holds as they are. r²SCAN+rVV10 in our DFT code (PAW, 480 eV, dipole correction) relaxed up to 6 Å on each side of the interface, and the same atoms of each slab alone, for up to three pairs of endings. The values are those of the pair with the highest work of separation less the cost of its two cuts, which is the potential's less what the bare slabs gain in DFT. That pair's bare film is then compared, by its shape, with a table, made once beforehand, of the substrates that this library's calculations relaxed for the same cut of its face. Here the most like of them lies clearly above the lowest in a cell that tiles this one, of those with no more paired anions. So the film is also started from that lowest slab, strained to fit, and relaxed and run in the same way as the search's. It ends 0.66 J/m² lower, so the work of separation, the film's bare levels and the contact potential are that film's.", "check_against_measurements": {"summary": "The works were compared with published values for 30 pairs. The 6 pairs of solid elements, whose values rest on estimated surface energies, were 0.27 J/m² off (root mean square), but the 24 of a metal on a carbide, nitride or boride, mostly measured as liquid drops and then raised by 28% (the median by which the solid metals' calculated surface energies exceed their liquids' measured surface tensions), were 1.3 J/m² too high on average, and their differences hardly beat predicting none (1.15 against 1.26 J/m²). The work functions of 41 faces, nearly all of elements, were 0.31 eV off, and 0.11 eV too low on average. Works between other compounds, and the distance, are unchecked. About a fifth of the library was added after this comparison: most of its magnets, ordered alloys and semimetals, every crystal of over 24 atoms, and those with Pr, Nd or a noble gas.", "properties": {"work of separation": {"bar": "missed, with an error in a change of 1.18 J/m², against a bar of 0.45 and 1.44 for predicting no change", "least_change_taken_as_resolved": "1.45 J/m²"}, "contact potential": {"bar": "missed, with an error in a change of 0.41 eV, against a bar of 0.30 and 0.82 for predicting no change", "least_change_taken_as_resolved": "0.45 eV"}}}, "known_limit": "Where our DFT code holds a lanthanide's 4f shell in the core, it uses pslibrary's PAW files with an added f projector. That projector was set by agreement with VASP, so a repeat in VASP isn't wholly independent.", "warnings": ["The 4f electrons of Er are held in the core, as for a trivalent atom, by pslibrary's PAW files with an added f projector that was set by agreement with VASP.", "Nothing tests how far the two crystals would react in time, or whether this interface could be grown. Other faces, endings or oxygen contents can give very different values."], "caution": "Some of these results are doubtful; see the notes after them.", "substrate": {"formula": "ErAs", "space_group": "Fm-3m", "lattice_lengths_A": [5.739, 5.739, 5.739], "face": "(100)", "cells_in_the_ending": 1, "outer_planes_before_relaxing": "ErAs, ErAs at 2.9 Å", "on_the_relaxed_bare_face": "each element's outermost atom lies at a depth of 0.0 Å for As and 0.2 Å for Er", "bare_work_function_eV": 4.08}, "film": {"formula": "TaN", "space_group": "P-62m", "lattice_lengths_A": [5.193, 5.193, 2.905], "face": "(11-20)", "cells_in_the_ending": 1, "outer_planes_before_relaxing": "N₂, N at 0.5 Å, Ta₃ at 1.0 Å, N₂ at 2.6 Å", "on_the_relaxed_bare_face": "each element's outermost atom lies at a depth of 0.0 Å for N and 0.6 Å for Ta", "note": "The lattice lengths are the unstrained crystal's, and the bare levels the strained film's.", "bare_work_function_eV": 5.08}, "fit": "2 cells of TaN(11-20) on 3 of ErAs(100), with [0001] along [001], in 49.4 Å² and 90 atoms; the film is strained by −1.2% and −4.3% in the plane and +2.6% along its normal", "values": {"work_of_separation_J_per_m2": null, "shortest_distance_across_A": 2.47, "contact_potential_eV": 1.0}, "standard_errors": {}, "definitions": {"work_of_separation_J_per_m2": "The energy to part the interface into two relaxed slabs, with the film still strained.", "shortest_distance_across_A": "The shortest distance between an atom of the substrate and one of the film.", "contact_potential_eV": "The film's work function less the substrate's, on the bare faces that join."}, "search": ["ErAs ends, before relaxing and in one cell of its face, in ErAs, ErAs at 2.9 Å", "TaN ends, before relaxing and in one cell of its face, in N₂, N at 0.5 Å, Ta₃ at 1.0 Å, N₂ at 2.6 Å", "the potential has no spin, and was given Y in place of Er"], "other_endings": [], "bonding": "shortest distance across 2.47 Å (N–Er, the film's atom first); contacts within 1.17 times their covalent radii and 0.7 Å of both atoms' shortest: N–Er 8.1 per nm² at 2.47 Å, Ta–Er 4.0 per nm² at 3.66–3.67 Å", "structure": {"cell_A": [[4.058, 4.058, 0.0], [-8.116, 4.058, 0.0], [0.0, 0.0, 40.32]], "symbols": "Er As Er As Er As Er As Er As Er As Er As Er As Er As Er As Er As Er As Er As Er As Er As Ta Ta Ta N N N Ta Ta Ta N N N Ta Ta Ta N N N Ta Ta Ta N N N Ta Ta Ta N N N Ta Ta Ta N N N Ta Ta Ta N N N Ta Ta Ta N N N Ta Ta Ta N N N Ta Ta Ta N N N", "substrate_atoms": 30, "positions_from_the_learned_potential_A": [[-4.06, 4.06, 7.33], [-2.03, 6.09, 7.18], [-2.03, 6.09, 10.13], [-4.06, 4.06, 10.16], [-4.06, 4.06, 13.05], [-2.03, 6.09, 13.05], [-2.02, 6.08, 16.02], [-4.06, 4.06, 15.98], [-4.06, 4.05, 19.01], [-2.03, 6.09, 18.87], [-0.0, 0.0, 7.33], [2.03, 2.03, 7.18], [2.03, 2.03, 10.13], [-0.0, 0.0, 10.16], [-0.0, 0.0, 13.05], [2.03, 2.03, 13.05], [2.03, 2.03, 15.94], [-4.05, 8.11, 15.96], [-0.02, 0.02, 19.2], [-6.08, 6.08, 18.69], [-0.0, 4.06, 7.33], [-2.03, 2.03, 7.18], [-2.03, 2.03, 10.13], [-0.0, 4.06, 10.16], [-0.0, 4.06, 13.05], [-2.03, 2.03, 13.05], [-2.02, 2.02, 15.94], [-0.0, 4.06, 15.96], [-0.0, 4.05, 19.21], [-2.03, 2.02, 18.68], [-0.05, 2.05, 33.14], [-1.01, 5.05, 32.84], [-3.15, 7.18, 32.85], [-5.12, 3.07, 32.8], [0.89, 5.17, 31.85], [-7.08, 5.03, 31.85], [-5.12, 3.07, 30.48], [4.02, 4.07, 30.24], [-0.06, 4.09, 30.24], [-0.05, 2.05, 29.69], [-6.26, 4.2, 29.27], [0.07, 5.99, 29.27], [-0.05, 2.05, 27.68], [-1.05, 5.08, 27.63], [-3.11, 7.14, 27.63], [-5.12, 3.07, 27.07], [0.8, 5.25, 26.56], [-6.98, 4.94, 26.56], [-5.12, 3.06, 25.02], [4.03, 4.07, 24.97], [-0.06, 4.09, 24.97], [-0.05, 2.05, 24.39], [-6.29, 4.25, 23.9], [0.12, 5.94, 23.9], [-0.05, 2.06, 22.33], [-1.06, 5.09, 22.27], [-3.09, 7.13, 22.28], [-5.06, 3.13, 21.68], [0.76, 5.21, 21.3], [-7.04, 4.9, 21.32], [1.98, 4.08, 33.14], [-3.04, 3.02, 32.84], [-5.18, 5.15, 32.85], [-3.09, 5.1, 32.8], [-1.14, 3.14, 31.85], [-5.05, 7.06, 31.85], [-3.09, 5.1, 30.48], [1.99, 2.04, 30.24], [-2.09, 2.06, 30.24], [1.98, 4.08, 29.69], [-4.23, 6.23, 29.27], [-1.96, 3.96, 29.27], [1.98, 4.08, 27.68], [-3.08, 3.05, 27.63], [-5.13, 5.11, 27.63], [-3.09, 5.1, 27.07], [-1.23, 3.22, 26.56], [-4.96, 6.97, 26.56], [-3.09, 5.1, 25.02], [2.0, 2.04, 24.97], [-2.09, 2.06, 24.97], [1.98, 4.08, 24.39], [-4.27, 6.28, 23.9], [-1.91, 3.92, 23.9], [1.98, 4.09, 22.33], [-3.05, 3.03, 22.27], [-5.15, 5.14, 22.26], [-3.14, 5.04, 21.68], [-1.18, 3.27, 21.3], [-4.91, 7.03, 21.32]], "relaxed_positions_A": [[-4.06, 4.06, 7.33], [-2.03, 6.09, 7.18], [-2.03, 6.09, 10.13], [-4.06, 4.06, 10.16], [-4.06, 4.06, 13.05], [-2.03, 6.09, 13.05], [-2.03, 6.09, 15.94], [-4.06, 4.06, 15.91], [-4.07, 4.07, 18.79], [-2.04, 6.09, 18.75], [-0.0, 0.0, 7.33], [2.03, 2.03, 7.18], [2.03, 2.03, 10.13], [-0.0, 0.0, 10.16], [0.0, 0.0, 13.05], [2.03, 2.03, 13.05], [2.01, 2.04, 15.88], [-4.07, 8.12, 15.94], [0.0, -0.01, 19.15], [-6.09, 6.08, 18.65], [-0.0, 4.06, 7.33], [-2.03, 2.03, 7.18], [-2.03, 2.03, 10.13], [-0.0, 4.06, 10.16], [0.0, 4.06, 13.05], [-2.03, 2.03, 13.05], [-2.02, 2.02, 15.88], [-0.0, 4.06, 15.94], [-0.04, 4.09, 19.15], [-2.05, 2.04, 18.65], [-0.03, 2.04, 33.02], [-0.99, 5.04, 32.73], [-3.13, 7.17, 32.73], [-5.1, 3.06, 32.68], [0.91, 5.16, 31.74], [-7.06, 5.02, 31.74], [-5.1, 3.06, 30.37], [4.04, 4.06, 30.13], [-0.04, 4.08, 30.13], [-0.03, 2.04, 29.57], [-6.24, 4.19, 29.15], [0.09, 5.98, 29.15], [-0.03, 2.04, 27.57], [-1.03, 5.07, 27.51], [-3.08, 7.13, 27.51], [-5.1, 3.06, 26.95], [0.82, 5.24, 26.44], [-6.96, 4.93, 26.44], [-5.1, 3.06, 24.88], [4.05, 4.06, 24.86], [-0.04, 4.08, 24.86], [-0.03, 2.04, 24.3], [-6.28, 4.25, 23.8], [0.15, 5.93, 23.8], [-0.03, 2.04, 22.26], [-1.03, 5.08, 22.19], [-3.08, 7.12, 22.19], [-5.05, 3.11, 21.61], [0.78, 5.18, 21.2], [-7.04, 4.88, 21.2], [2.0, 4.07, 33.02], [-3.02, 3.01, 32.73], [-5.16, 5.14, 32.73], [-3.07, 5.09, 32.68], [-1.12, 3.13, 31.74], [-5.03, 7.05, 31.74], [-3.07, 5.09, 30.37], [2.01, 2.03, 30.13], [-2.07, 2.05, 30.13], [2.0, 4.07, 29.57], [-4.21, 6.22, 29.15], [-1.94, 3.96, 29.15], [2.0, 4.07, 27.57], [-3.06, 3.04, 27.51], [-5.11, 5.1, 27.51], [-3.07, 5.09, 26.95], [-1.21, 3.21, 26.44], [-4.93, 6.96, 26.44], [-3.07, 5.09, 24.88], [2.02, 2.03, 24.85], [-2.08, 2.06, 24.85], [2.0, 4.07, 24.3], [-4.26, 6.27, 23.8], [-1.89, 3.89, 23.8], [2.0, 4.07, 22.26], [-3.03, 3.01, 22.14], [-5.15, 5.13, 22.13], [-3.12, 5.04, 21.61], [-1.14, 3.27, 21.2], [-4.9, 7.02, 21.2]], "largest_force_eV_per_A": 0.027}, "notes_on_the_results": {"warnings": ["ErAs has few states at its Fermi level, which its faces, strain or doping can therefore move, and it's calculated without spin–orbit coupling.", "Alone, the slab of TaN has rearranged, moving an atom of Ta by 1.4 Å. Its bare levels are that slab's, and the work is measured against it.", "The joined cell is the search's own, and wasn't started again from the lower bare film, so it may not be the lowest. A lower one would have a higher work, and could have another line-up and dipole.", "The comparison with measurements had each search's own bare slabs and joined cell, so it doesn't test a work that is found this way."], "why_null": "Values of work_of_separation_J_per_m2 that aren't known to be sound are left out."}, "run_times": ["structure search with the learned potential PET-MAD and D3 (90 atoms): 166 s on 16 vCPUs (AMD EPYC).", "r²SCAN+rVV10 relaxation of a slab in our DFT code, 3 runs (30 to 90 atoms): 73 to 370 s each on 16 vCPUs (Intel Xeon).", "r²SCAN+rVV10 single point of a slab in our DFT code (90 atoms): 504 s on 60 vCPUs (Intel Xeon).", "r²SCAN+rVV10 single point of a slab in our DFT code, 2 runs (30 to 60 atoms): 200 to 266 s each on 16 vCPUs (Intel Xeon).", "r²SCAN+rVV10 relaxation of the film that starts from the table's slab in our DFT code (60 atoms): 82 s on 16 vCPUs (Intel Xeon).", "r²SCAN+rVV10 single point of the film that starts from the table's slab in our DFT code (60 atoms): 137 s on 16 vCPUs (Intel Xeon)."]}